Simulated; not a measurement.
{"formula": "SrNi2GeN", "space_group": "Cmcm", "property": "plasma frequency and Fermi velocity", "method": {"name": "r²SCAN", "program": "The DFT code and BoltzTraP2 26.3.1", "known_error": "In our tests on 28 metals, its plasma frequencies missed the measured ones by 13% in the median and were mostly too high, most of all in the magnets Fe and FeSn, at 1.7 and 2.6 times the measured."}, "notes": ["BoltzTraP2 interpolated the bands from 228 irreducible k-points. The sums over the Fermi surface are at 300 K, without spin–orbit coupling. The plasma frequency is Drude's, unscreened. All electrons are taken to have one mean free path λ, which isn't calculated. Correlations that make electrons heavier are left out.", "These are the figures of the magnetic order that is given, and can change much with that order.", "The remaining notes are on the crystal's structure and ground state.", "r²SCAN can give a metal moments that are too large, or that the real one lacks, and can choose the wrong order."], "caution": "The crystal's structure or ground state is in some doubt; see the notes after the results.", "structure": {"cell": {"a": 3.849, "b": 11.126, "c": 6.846}, "sites": [["Sr", "4c", 0, 0.4535, 0.25], ["Ni", "8f", 0, 0.1585, 0.0582], ["Ge", "4c", 0, 0.7299, 0.25], ["N", "4a", 0, 0, 0]], "relaxed_in": "r²SCAN", "starting_structure": "a calculated one from the Alexandria database"}, "values": {"plasma_frequency_eV": 2.96, "rms_fermi_velocity_1e5_m_per_s": 3.16, "resistivity_times_mean_free_path_1e-16_ohm_m2": 20.9, "lowest_plasma_frequency_eV": 2.5, "highest_plasma_frequency_eV": 3.33, "resistivity_times_mean_free_path_along_best_axis_1e-16_ohm_m2": 18.1, "resistivity_times_mean_free_path_along_worst_axis_1e-16_ohm_m2": 26.7, "spin_polarisation_of_current_percent": 51}, "ground_state": {"method": "r²SCAN", "program": "dft", "energy_above_hull_meV_per_atom": 101, "magnetic_order": "ferromagnetic", "kind_of_order_is_decided_in_this_method": false}, "notes_on_the_results": {"notes": ["The plasma frequency is 3.33 eV along c, 2.98 along b and 2.50 along a, with a root mean square of 2.96.", "The resistivity times λ is 18.1 × 10⁻¹⁶ Ω m² along c, 19.8 along b and 26.7 along a, with a harmonic mean of 20.9.", "The mean plasma frequency is 2.57 eV for the majority spin and 1.46 eV for the minority spin, which add in squares. In these sums the two spins have 0.23 and 0.26 states per eV and atom, with root-mean-square velocities of 4.01 and 2.13 × 10⁵ m/s. With one relaxation time, the current's spin polarisation is 51%, in favour of the majority spin.", "The remaining notes are on the crystal's structure and ground state.", "The magnetic order is undecided, since the lowest states are too close to rank with confidence."]}, "run_times": {"this_property": ["r²SCAN single point with band energies, 3 runs (10 atoms, 800 k-points, spin-polarised): from 29 s (bands at 102 k-points) to 49 s (bands at 320 k-points) on 16 vCPUs (Intel Xeon), summing to 2.1 min.", "BoltzTraP2, band interpolation and Boltzmann transport, 2 runs (10 atoms): 7 s (13 bands, 102 irreducible k-points) and 9 s (14 bands, 228 irreducible k-points) on 4 vCPUs (AMD EPYC).", "Together these used 35 vCPU-minutes."]}}